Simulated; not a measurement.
{"what": "The passage of one Ca atom through monolayer 1H-WSe₂ with one W vacancy.", "series": ["Metals through monolayer 1H-WSe₂ with one W vacancy (the metal changes)", "Ca through openings in monolayer 1H-WSe₂ (the opening changes)", "Ca through sheets with one metal vacancy (the sheet changes)"], "method": "Plane-wave PAW DFT in our DFT code, with a smooth cutoff about 450 eV, Gaussian smearing of 0.01 eV, a dipole correction and a search for lower electronic states at each minimum and top. Structures, and every value that names no other method, are from r²SCAN+rVV10 on Γ alone, at its own lattice constant. The values of HSE06+rVV10, rev-vdW-DF2, RPBE are single points at those structures, and not their own minima or saddles. HSE06's rVV10 has our DFT code's own fitted damping. RPBE has no dispersion. Each value under energies includes the change that r²SCAN+rVV10 gave on a Γ-centred 3×3 k-mesh. The periodic cell is neutral, with one guest, and the sheet free-standing, with no substrate, metal film or field. Energies are static, with no zero-point or thermal terms, and with collinear spin and no spin–orbit coupling.", "search": "The learned potential PET-MAD-S 1.6 proposed the structures: it dropped the atom on up to ten spots of each face (or of one, where they're alike) and put it at 16 random places in the sheet, all within 2.5 Å of the defect's middle, and relaxed 2 ways through, of which 1 had its minima relaxed in DFT. The minima and tops given here were then relaxed in r²SCAN+rVV10, with every atom free and the cell fixed, the tops by a climbing elastic band. The atom was also dropped into the widest channel in r²SCAN+rVV10 itself. The path is the lowest over all those hops, which may be joined through copies by symmetry. Hops that looked far lower than the highest weren't climbed. No path was tried on which the atom stays behind in place of one of the sheet's, so a lower route may exist.", "lab_check": "The barriers are unchecked, as we found no measured one for a metal's passage through a known opening. Against related measurements, mostly on supported sheets or bulk crystals, r²SCAN+rVV10 missed two of our marks. Taking a top under the free atom's energy plus 0.3 eV as passable, it gave 4 of 5 reported outcomes (3 of them inferred with DFT's help), but not the only one that was blocked, Au at bilayer silica. For K on graphene it gave a binding 46% (0.46 eV) stronger, and a height just over 7% lower, than those on graphite, against marks of 25% and 7%. It met our marks on 6 bond lengths in graphene's holes (1.2% off on average; 4 are EXAFS fits of N-doped carbon powders) and on adatoms' sites and magnetism (5 of 6 right, but not Co's site).", "known_errors": "The search can miss a lower path or minimum. A second one, with other random starts and twice the effort, moved 5 of 58 random cases' barriers by over 0.1 eV: one down by 0.4 eV (53%), and four up by 8 to 14%. Another learned potential led DFT to a barrier over 0.1 eV lower in 2 of 27 (by 4 to 5%), and to such a deeper minimum in 1 of 28 (by 7% of its binding). Cells about twice as large moved 10 barriers by 0.05 eV on average (1.5% of their mean, but 45% of the smallest), and their binding energies by up to 7%, though the cases that depend most on the k-mesh weren't among them. In 4 cases VASP, on the same structures, differed by up to 0.02 eV in the barrier (at most 8%) and up to 0.13 eV in the binding energy (29% of that one).", "definitions": "A minimum counts if the guest has pulled none of the sheet's atoms from its place and lies within 3.3 Å of the defect's axis, or else only where no other was found. A landing is the lowest such one that an atom dropped from that side relaxed into, which can lie within the sheet, or at which the proposed paths stopped at over 2.2 Å from the middle on that side, if the way from there has the same top. A barrier is the path's top over that landing, so it leaves out the energy to get away again afterwards. The binding energy is the free atom's and the empty sheet's, less that of the deepest minimum that counts, which needn't lie on the path. A height is over the sheet's middle plane, as that lies about the atom. The solid metal is fcc Ca.", "empty_sheet": {"cell": "W26Se54", "unstrained_lattice_constant_A": 3.299, "faces_are_alike": false, "widest_straight_channel_radius_to_the_nuclei_A": 1.87, "cell_moment_muB": {"r²SCAN+rVV10": 0.0, "HSE06+rVV10": 0.0, "rev-vdW-DF2": 0.0, "RPBE": 0.0}, "highest_filled_and_lowest_empty_level_from_the_upper_vacuum_eV": {"r²SCAN+rVV10": [-5.15, -4.73], "HSE06+rVV10": [-5.41, -4.64]}, "about": "This is the lowest form that was found from starts near the plain cut. One whose atoms have hopped to other sites could be lower.", "largest_move_as_the_opening_relaxed_A": 0.28}, "free_atom_moment_muB": {"r²SCAN+rVV10": 0.0, "HSE06+rVV10": 0.0, "rev-vdW-DF2": 0.0, "RPBE": 0.0}, "outcome": "A trap lies on the path, out of which the atom has to climb about 2.5 eV in r²SCAN+rVV10, more than the barrier from above. On the way from below the atom meets a trap, out of which it has to climb about 2.5 eV in r²SCAN+rVV10, more than the barrier from that side. In r²SCAN+rVV10 the cell's moment is 0 μB at the upper landing and 2 at the top, so the barrier assumes that the spin changes freely on the way. In r²SCAN+rVV10 the opening holds the atom 5.3 eV more tightly than the perfect sheet does, so getting away costs more than passing.", "energies": {"barrier_from_above_eV": {"r²SCAN+rVV10": 0.54, "HSE06+rVV10": 0.33, "rev-vdW-DF2": 0.57, "RPBE": 0.57}, "barrier_from_below_eV": {"r²SCAN+rVV10": 0.54, "HSE06+rVV10": 0.33, "rev-vdW-DF2": 0.57, "RPBE": 0.57}, "binding_energy_eV": {"r²SCAN+rVV10": 6.26, "HSE06+rVV10": 6.38, "rev-vdW-DF2": 5.48, "RPBE": 4.72}, "top_over_the_free_atom_eV": {"r²SCAN+rVV10": -3.77, "HSE06+rVV10": -3.9, "rev-vdW-DF2": -3.04, "RPBE": -2.45}, "top_over_the_deepest_minimum_eV": {"r²SCAN+rVV10": 2.49, "HSE06+rVV10": 2.48, "rev-vdW-DF2": 2.44, "RPBE": 2.26}, "deepest_minimum_over_the_solid_metal_eV": {"r²SCAN+rVV10": -4.02}, "top_over_the_solid_metal_eV": {"r²SCAN+rVV10": -1.53}, "deepest_minimum_over_an_adatom_on_the_perfect_sheet_eV": {"r²SCAN+rVV10": -5.29, "HSE06+rVV10": -5.63, "rev-vdW-DF2": -4.83, "RPBE": -4.66}, "top_over_an_adatom_on_the_perfect_sheet_eV": {"r²SCAN+rVV10": -2.79, "HSE06+rVV10": -3.15, "rev-vdW-DF2": -2.4, "RPBE": -2.4}}, "agreement": {"barrier_from_above": "The 4 functionals span 0.24 eV (44% of r²SCAN+rVV10's value), and agree on the sign.", "binding_energy": "The 4 functionals span 1.66 eV (27% of r²SCAN+rVV10's value), and agree on the sign.", "top_over_the_free_atom": "The 4 functionals span 1.45 eV (38% of r²SCAN+rVV10's value), and agree on the sign."}, "landing_from_above": {"height_A": 3.23, "nearest_neighbours_A": {"Se": [2.66, 2.66, 2.66]}, "guest_hirshfeld_moment_muB": 0.0, "guest_bader_charge_e": 1.46, "largest_move_of_a_sheet_atom_A": 0.37, "cell_moment_muB": {"r²SCAN+rVV10": 0.0, "HSE06+rVV10": 0.0, "rev-vdW-DF2": 0.0, "RPBE": 0.0}, "highest_filled_and_lowest_empty_level_from_the_upper_vacuum_eV": {"r²SCAN+rVV10": [-4.21, -3.81], "HSE06+rVV10": [-4.45, -3.7]}}, "landing_from_below": {"height_A": -3.22, "nearest_neighbours_A": {"Se": [2.66, 2.66, 2.66]}, "guest_hirshfeld_moment_muB": 0.0, "guest_bader_charge_e": 1.46, "largest_move_of_a_sheet_atom_A": 0.66, "cell_moment_muB": {"r²SCAN+rVV10": 0.0, "HSE06+rVV10": 0.0, "rev-vdW-DF2": 0.0, "RPBE": 0.0}, "highest_filled_and_lowest_empty_level_from_the_upper_vacuum_eV": {"r²SCAN+rVV10": [-4.98, -4.58], "HSE06+rVV10": [-5.21, -4.47]}}, "deepest_minimum": {"height_A": -0.0, "nearest_neighbours_A": {"Se": [2.74, 2.74, 2.74, 2.74, 2.74, 2.74], "W": [3.44, 3.44, 3.44, 3.44, 3.44, 3.44]}, "guest_hirshfeld_moment_muB": 0.08, "guest_bader_charge_e": 1.33, "largest_move_of_a_sheet_atom_A": 0.47, "cell_moment_muB": {"r²SCAN+rVV10": 2.0, "HSE06+rVV10": 2.0, "rev-vdW-DF2": 2.0, "RPBE": 2.0}, "highest_filled_and_lowest_empty_level_from_the_upper_vacuum_eV": {"r²SCAN+rVV10": [-5.19, -4.94], "HSE06+rVV10": [-5.39, -4.94]}}, "top_of_the_path": {"height_A": 2.15, "nearest_neighbours_A": {"Se": [2.58, 2.6, 2.6]}, "guest_hirshfeld_moment_muB": 0.01, "guest_bader_charge_e": 1.45, "largest_move_of_a_sheet_atom_A": 1.13, "cell_moment_muB": {"r²SCAN+rVV10": 2.0, "HSE06+rVV10": 2.0, "rev-vdW-DF2": 2.0, "RPBE": 2.0}, "highest_filled_and_lowest_empty_level_from_the_upper_vacuum_eV": {"r²SCAN+rVV10": [-4.61, -4.26], "HSE06+rVV10": [-4.87, -4.16]}, "energy_of_bending_the_sheet_alone_eV": 1.77}, "path": {"about": "From above to below, in r²SCAN+rVV10, without the finer mesh. Energies count from the landing from above, and the images' include the smearing's entropy.", "steps": [{"minimum_eV": 0.0, "height_A": 3.23, "nearest_neighbours_A": {"Se": [2.66, 2.66, 2.66]}}, {"hop": "climbed", "top_eV": 0.56, "images_height_A": [3.23, 3.03, 2.15, 1.28, 0.66, 0.24, -0.0], "images_eV": [0.0, 0.11, 0.56, -0.17, -1.27, -1.84, -1.96], "images_cell_moment_muB": [0.0, 2.0, 2.0, 2.0, 2.0, 2.0, 2.0]}, {"minimum_eV": -1.96, "height_A": -0.0, "nearest_neighbours_A": {"Se": [2.74, 2.74, 2.74, 2.74, 2.74, 2.74], "W": [3.44, 3.44, 3.44, 3.44, 3.44, 3.44]}}, {"hop": "climbed", "top_eV": 0.56, "images_height_A": [-0.0, -0.25, -0.67, -1.29, -2.15, -3.03, -3.22], "images_eV": [-1.96, -1.83, -1.26, -0.15, 0.56, 0.11, 0.0], "images_cell_moment_muB": [2.0, 2.0, 2.0, 2.0, 2.0, 2.0, 0.0]}, {"minimum_eV": 0.0, "height_A": -3.22, "nearest_neighbours_A": {"Se": [2.66, 2.66, 2.66]}}], "crosses_this_far_from_the_axis_A": 0.0}, "structures": {"about": "Cartesian positions in Å, from r²SCAN+rVV10, of the guest and of 24 of the sheet's atoms about its way.", "cell": [[14.846, 8.572, 0.0], [-14.846, 8.572, 0.0], [0.0, 0.0, 17.0]], "empty": ["W 3.34 -0.06 0.00", "Se 4.99 -0.98 1.66", "Se 5.00 -0.96 -1.69", "Se -3.28 1.87 1.69", "Se -3.23 1.89 -1.60", "Se 1.62 -0.92 1.52", "Se 1.77 -1.02 -1.77", "W -1.61 2.90 0.11", "Se 0.00 2.09 1.87", "Se 0.00 1.78 -1.42", "W 1.61 2.90 0.11", "Se 3.28 1.87 1.69", "Se 3.23 1.90 -1.60", "Se 1.64 4.77 -1.61", "W -1.73 -2.85 -0.11", "Se 0.00 -3.72 1.54", "Se 0.00 -3.79 -1.74", "W 1.73 -2.85 -0.12", "Se 3.31 -3.81 1.62", "Se 3.37 -3.86 -1.72", "Se -3.31 -3.81 1.62", "W -3.34 -0.06 0.00", "Se -1.63 -0.92 1.52", "Se -1.76 -1.02 -1.76"], "landing_from_above": ["Ca 0.00 -0.06 3.33", "W 3.40 0.00 0.05", "Se 5.05 -0.99 1.67", "Se 4.97 -0.96 -1.67", "Se -3.33 1.90 1.70", "Se -3.25 1.90 -1.62", "Se 1.88 -1.07 1.74", "Se 1.68 -0.97 -1.52", "W -1.66 2.91 0.10", "Se 0.00 2.19 1.91", "Se 0.00 1.73 -1.31", "W 1.66 2.90 0.10", "Se 3.34 1.91 1.71", "Se 3.25 1.90 -1.61", "Se 1.64 4.74 -1.63", "W -1.79 -2.88 -0.04", "Se 0.00 -3.73 1.58", "Se 0.00 -3.73 -1.66", "W 1.79 -2.88 -0.02", "Se 3.38 -3.88 1.66", "Se 3.36 -3.85 -1.71", "Se -3.37 -3.87 1.65", "W -3.40 0.00 0.03", "Se -1.86 -1.06 1.71", "Se -1.71 -0.98 -1.56"], "landing_from_below": ["Ca 0.01 -0.06 -3.33", "W 3.40 0.00 -0.02", "Se 4.98 -0.96 1.69", "Se 5.05 -0.98 -1.65", "Se -3.25 1.89 1.60", "Se -3.34 1.91 -1.72", "Se 1.72 -0.98 1.58", "Se 1.85 -1.05 -1.69", "W -1.66 2.90 -0.11", "Se 0.00 1.74 1.32", "Se 0.00 2.19 -1.91", "W 1.66 2.91 -0.10", "Se 3.25 1.90 1.62", "Se 3.33 1.90 -1.70", "Se 1.68 4.85 -1.70", "W -1.79 -2.88 0.02", "Se -0.01 -3.73 1.66", "Se 0.01 -3.73 -1.58", "W 1.79 -2.88 0.05", "Se 3.37 -3.85 1.73", "Se 3.37 -3.87 -1.65", "Se -3.36 -3.85 1.71", "W -3.40 0.00 -0.06", "Se -1.67 -0.96 1.51", "Se -1.89 -1.07 -1.76"], "deepest_minimum": ["Ca 0.00 0.00 0.00", "W 3.44 -0.08 0.00", "Se 5.05 -0.99 1.69", "Se 5.05 -0.99 -1.69", "Se -3.26 1.88 1.63", "Se -3.26 1.88 -1.63", "Se 1.86 -1.07 1.70", "Se 1.86 -1.08 -1.70", "W -1.65 3.02 0.00", "Se 0.00 2.15 1.69", "Se 0.00 2.15 -1.70", "W 1.65 3.02 0.00", "Se 3.26 1.88 1.63", "Se 3.26 1.88 -1.63", "Se 1.67 4.88 -1.69", "W -1.79 -2.94 0.00", "Se 0.00 -3.77 1.63", "Se 0.00 -3.77 -1.63", "W 1.79 -2.94 0.00", "Se 3.39 -3.88 1.69", "Se 3.39 -3.88 -1.69", "Se -3.39 -3.88 1.69", "W -3.44 -0.08 0.00", "Se -1.86 -1.08 1.70", "Se -1.86 -1.08 -1.70"], "top_of_the_path": ["Ca 0.14 -0.08 2.44", "W 3.47 -0.09 0.24", "Se 5.24 -1.02 1.74", "Se 4.93 -0.97 -1.61", "Se -3.33 1.92 1.65", "Se -3.25 1.87 -1.64", "Se 2.37 -1.37 2.23", "Se 1.48 -0.86 -0.92", "W -1.70 3.00 0.04", "Se -0.05 2.45 1.89", "Se -0.01 1.93 -1.43", "W 1.63 3.00 0.08", "Se 3.28 1.94 1.75", "Se 3.20 1.80 -1.51", "Se 1.65 4.77 -1.69", "W -1.78 -2.91 0.08", "Se -0.04 -3.82 1.75", "Se 0.04 -3.67 -1.51", "W 1.81 -2.96 0.24", "Se 3.50 -4.03 1.74", "Se 3.30 -3.79 -1.61", "Se -3.44 -3.93 1.66", "W -3.45 -0.03 0.04", "Se -2.15 -1.18 1.90", "Se -1.67 -0.95 -1.43"]}, "run_times": ["relaxation with r²SCAN+rVV10 in our DFT code (3 atoms): 8 s on 8 vCPUs (AMD EPYC).", "starting structures, relaxed by the learned potential PET-MAD-S 1.6 (80 atoms): 45 s on 4 vCPUs (AMD EPYC).", "r²SCAN+rVV10 relaxations in our DFT code, with searches for lower electronic states, 30 runs (80 to 81 atoms): 159 to 1,409 s each on 16 vCPUs (AMD EPYC, AMD EPYC 9755, Intel Xeon).", "a search for resting places and paths, by the learned potential PET-MAD-S 1.6 (81 atoms): 328 s on 8 vCPUs (AMD EPYC).", "r²SCAN+rVV10 climbing elastic band in our DFT code, with a search for lower electronic states at its top, 2 runs (81 atoms): 2,762 to 6,968 s each on 16 vCPUs (Intel Xeon).", "single points in our DFT code, with searches for lower electronic states, by r²SCAN+rVV10, rev-vdW-DF2, RPBE, 6 runs (1 to 81 atoms): 50 to 3,649 s each on 16 vCPUs (AMD EPYC, Intel Xeon).", "HSE06+rVV10 single point in our DFT code, started from r²SCAN+rVV10's, with searches for lower electronic states, 5 runs (1 to 81 atoms): 21 to 99 s each on one H100.", "single points in our DFT code, with searches for lower electronic states, by r²SCAN+rVV10 (80 atoms): 263 s on 16 vCPUs (AMD EPYC).", "HSE06+rVV10 single point in our DFT code, started from r²SCAN+rVV10's, with searches for lower electronic states (80 atoms): 51 s on one H200.", "r²SCAN+rVV10 relaxation of the solid metal in our DFT code (1 atoms): 23 s on 8 vCPUs (AMD EPYC)."]}